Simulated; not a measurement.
{"formula": "TaCrCo", "space_group": "Imma", "property": "magnetic ground state among collinear orders", "method": {"name": "r²SCAN", "program": "dft", "known_error": "On metals of V to Ni other than oxides and halides in our tests, it told rightly whether a magnet has a net moment or is an antiferromagnet in 82 of 96, made strong magnets' net moments 14% too large on average, and gave moments to 13 of 22 that have no magnetic order. Its competing phases and elements may have used any of our builds. Put on one zero, their energies agreed within 0.13 meV per atom in nine of ten, but about one magnetic run in fifty ended in another state."}, "notes": ["The moments are spins alone, and a site's is that within a sphere whose radius is about 0.4 of its atom's shortest bond.", "The values with spin–orbit coupling rest on a further run, with no atom moved and the spins started along c. All the others leave it out.", "r²SCAN puts the magnetic metals Cr, Fe and Co too low in energy beside many of their compounds, so one that has been made can seem unstable, most of all where that element is among its competing phases.", "Plain r²SCAN's moments in the antiferromagnetic metals that we tested were about right where the measured ones are large, but 1 to 2 μB too high where those are about 2 μB or less. Plain r²SCAN also gives moments, small or large, to many metals that have no magnetic order."], "caution": "Some of these results are doubtful; see the notes after them.", "values": {"magnetic_order": "antiferromagnetic", "kind_of_order_is_decided_in_this_method": true, "net_moment_μB_per_formula_unit": 0.0, "site_moments_μB": {"Cr": [1.11, -1.11], "Co": [1.23, -1.23]}, "with_spin_orbit": {"sizes_of_spin_moments_μB": {"Cr": 1.12, "Co": 1.22}}, "without_it_on_the_same_k_points": {"sizes_of_spin_moments_μB": {"Cr": 1.1, "Co": 1.23}}, "list_of_orders": [{"order": "the ground state's order (spins opposed in all of the Cr–Cr pairs at 2.34 Å, all of the Co–Co pairs at 2.48 Å and all at 4.15 Å)", "energy_meV_per_magnetic_atom": -14.8}, {"order": "spins opposed in all of the Co–Co pairs at 2.48 Å and all at 4.15 Å (no moment on Cr)", "energy_meV_per_magnetic_atom": -5.7}, {"order": "parallel spins (0.7 μB on Cr)", "energy_meV_per_magnetic_atom": 0}]}, "structure": {"cell": {"a": 4.67, "b": 4.939, "c": 6.898}, "sites": [["Ta", "4e", 0, 0.25, 0.6205], ["Cr", "4c", 0.25, 0.25, 0.25], ["Co", "4a", 0, 0, 0]], "relaxed_in": "r²SCAN", "starting_structure": "a calculated one from the Alexandria database"}, "ground_state": {"method": "r²SCAN", "program": "dft", "energy_above_hull_meV_per_atom": 116}, "notes_on_the_results": {"notes": ["By their coarse meshes of k-points, the list's energies can be several meV off.", "Spins are opposed in all of the Cr–Cr pairs at 2.33 Å and in half of the Co–Cr pairs at 2.42 Å. The spins form alternating (110) layers, 1.7 Å apart.", "This is the lowest state found from 18 collinear starts. The list's distances and energies, per Cr or Co atom, are from rougher runs with fewer k-points, on the structure relaxed from parallel spins. With the two compared states relaxed and with the full k-points, this state lies 16.0 meV per Cr or Co atom below parallel spins. The list leaves out further states, from +5.1 up."]}}